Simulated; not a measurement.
{"formula": "Cu2GaBSe4", "space_group": "I-4", "property": "electric field gradients and quadrupole couplings", "method": {"name": "r²SCAN", "program": "dft", "known_error": "In our tests on 74 crystals, 83 quadrupole couplings of various elements lay typically 10% from the measured ones, and within 25% four times in five, though small ones can be far off."}, "notes": ["The gradients are for atoms at rest. Vzz is the tensor's principal value of largest size. A coupling is the size of eQVzz/h, for the isotope's tabulated quadrupole moment Q (Stone, IAEA, INDC(NDS)-0833, 2021). A site's number counts its element's sites in the structure's order.", "The remaining notes are on the crystal's structure and ground state.", "r²SCAN puts Cu's and Ag's filled d levels too high, so such a compound's gap is typically 0.6 to 1.1 eV too narrow, and can close."], "caution": "Some of these results are doubtful; see the notes after them.", "values": {"sites": {"Cu1": {"Vzz_1e21_V_per_m2": -0.1, "asymmetry": 0.0, "Vzz_axis": "along c", "isotope": "63Cu", "quadrupole_coupling_size_MHz": 0.534, "highest_NQR_line_MHz": 0.267}, "Cu2": {"Vzz_1e21_V_per_m2": 3.5, "asymmetry": 0.0, "Vzz_axis": "along c", "isotope": "63Cu", "quadrupole_coupling_size_MHz": 18.6, "highest_NQR_line_MHz": 9.32}, "Ga": {"Vzz_1e21_V_per_m2": -1.14, "asymmetry": 0.0, "isotope": "69Ga", "quadrupole_coupling_size_MHz": 4.72, "highest_NQR_line_MHz": 2.36}, "B": {"Vzz_1e21_V_per_m2": 0.0}, "Se": {"Vzz_1e21_V_per_m2": -20.6, "asymmetry": 0.99}}}, "structure": {"cell": {"a": 5.434, "c": 10.452}, "sites": [["Cu", "2a", 0, 0, 0], ["Cu", "2c", 0, 0.5, 0.25], ["Ga", "2b", 0, 0, 0.5], ["B", "2d", 0, 0.5, 0.75], ["Se", "8g", 0.2204, 0.2727, 0.8635]], "relaxed_in": "r²SCAN", "starting_structure": "a calculated one, made by putting other elements into a structure from the Materials Project or the Crystallography Open Database and relaxing it with the learned potential PET-OMat"}, "ground_state": {"method": "r²SCAN", "program": "dft", "energy_above_hull_meV_per_atom": 36, "magnetic_order": "none"}, "notes_on_the_results": {"notes": ["By Löwdin's projections, Cu1's d orbitals hold 9.83 electrons, and dxy + dx²−y² − (dxz + dyz)/2 − dz² is +0.01, with z along the axis of Vzz; Cu2's d orbitals hold 9.84 electrons, and dxy + dx²−y² − (dxz + dyz)/2 − dz² is −0.01, with z along the axis of Vzz. These counts move charge from anions to cations, so they compare only between sites with like neighbours, and to about 0.03 electron. A positive imbalance makes Vzz more positive, but uneven p orbitals, which aren't counted, often outweigh it.", "At B, Vzz is under 0.005 in size, and is counted as zero.", "Where the asymmetry is near 1, Vzz's sign and axis say little."]}, "run_times": {"this_property": ["r²SCAN single point with electric field gradients (8 atoms, 245 k-points): 15 s on 4 vCPUs (Intel Xeon).", "r²SCAN single point (8 atoms, 245 k-points): 21 s on 4 vCPUs (Intel Xeon).", "Together these used 2.4 vCPU-minutes."]}}